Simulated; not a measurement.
{"formula": "CsGdCoO3", "space_group": "Cmcm", "property": "magnetic ground state among collinear orders", "method": {"name": "r²SCAN+U (U = 2.3 eV on Co)", "program": "dft", "known_error": "On oxides and halides with a U in our tests, it told rightly whether a magnet has a net moment or is an antiferromagnet in 158 of 184, missed measured ordered moments by 0.3 μB on average, and gave an order to 10 of 11 that really have none. Its competing phases and elements may have used any of our builds. Put on one zero, their energies agreed within 0.13 meV per atom in nine of ten, but about one magnetic run in fifty ended in another state."}, "notes": ["The moments are spins alone, and a site's is that within a sphere whose radius is about 0.4 of its atom's shortest bond.", "A label such as O1 counts that element's sites, in the structure's order.", "In our tests on oxides, the gap in r²SCAN with a U missed measured ones by 0.5 eV on average, and was about as often too wide as too narrow."], "caution": "Some of these results are doubtful; see the notes after them.", "structure": {"cell": {"a": 3.608, "b": 13.264, "c": 9.322}, "sites": [["Cs", "4c", 0, 0.2725, 0.25], ["Gd", "4a", 0, 0, 0], ["Co", "4c", 0, 0.5471, 0.25], ["O", "4c", 0, 0.9704, 0.25], ["O", "8f", 0, 0.3974, 0.5595]], "relaxed_in": "r²SCAN+U (U = 2.3 eV on Co)", "starting_structure": "a calculated one from the Open Quantum Materials Database"}, "values": {"magnetic_order": "ferrimagnetic", "kind_of_order_is_decided_in_this_method": false, "net_moment_μB_per_formula_unit": 4.0, "magnetisation_T": 0.42, "site_moments_μB": {"Gd": 6.85, "Co": -2.4, "O1": -0.13, "O2": -0.08}, "list_of_orders": [{"order": "spins opposed in none of the Co–Co pairs at 3.61 Å, none at 4.84 Å, all at 6.87 Å, all of the Co–Gd pairs at 3.02 Å and none at 6.44 Å", "energy_meV_per_magnetic_atom": -28}, {"order": "the ground state's order (spins opposed in none of the Co–Co pairs at 3.61 Å, none at 4.84 Å, none at 6.87 Å, all of the Co–Gd pairs at 3.02 Å and all at 6.44 Å)", "energy_meV_per_magnetic_atom": -28}, {"order": "spins opposed in all of the Co–Co pairs at 3.61 Å, all at 4.84 Å, half at 6.87 Å, half of the Co–Gd pairs at 3.02 Å and none at 6.44 Å", "energy_meV_per_magnetic_atom": -22}, {"order": "parallel spins", "energy_meV_per_magnetic_atom": 0}]}, "ground_state": {"method": "r²SCAN+U", "program": "dft", "energy_above_hull_meV_per_atom": 32}, "notes_on_the_results": {"notes": ["By their coarse meshes of k-points, the list's energies can be several meV off.", "The magnetic order is undecided, since the lowest states are too close to rank with confidence. One of them has opposed spins and no net moment, and the values are for another. Spins are opposed in all of the Co–Gd pairs at 3.01 Å and in none of the Co–Co pairs at 3.61 Å.", "This is the lowest state found from 12 collinear starts. The list's distances and energies, per Gd or Co atom, are from rougher runs with fewer k-points, on the structure relaxed from parallel spins. With the two compared states relaxed and with the full k-points, this state lies 28 meV per Gd or Co atom below parallel spins. The list leaves out further states, from −22 up.", "The electrons with a U may settle in several states, and this is the lowest that a search found in this cell."]}}